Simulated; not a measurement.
{"formula": "MgCdTe2", "space_group": "P3m1", "property": "point defect", "of": {"defect": "interstitial Cd"}, "method": {"name": "r²SCAN+rVV10 supercell at one k-point, searched from several starting structures in PBEsol, corrected for its size, and set against HSE06's band edges", "program": "VASP 6.6.1, with our DFT code for the band edges and the permittivity, and pydefect 0.10.1 for the correction", "known_error": "This sort of defect wasn't checked systematically, but donors' levels deeper than 0.1 eV were 0.4 eV from measured ones on average, and anion vacancies' 0.6 eV; formation energies were 0.5 eV off for Schottky and Frenkel pairs, nearly all in halides, and a like calculation of neutral oxygen vacancies was 0.8 eV off."}, "notes": ["Charges from +2 to 0 were calculated, in a supercell of 48 atoms whose images lie 11.8 Å apart. There, at one mean-value k-point, away from Γ, VASP relaxed seven defect structures with PBEsol, and then, with r²SCAN+rVV10, the best at each charge that the defect held. A relaxation stops, often at its first step in the second functional, once it is predicted to gain under 4 meV more in the first or 8 meV in the second, and that gain is counted. One that runs out of steps may have up to 50 meV left. The size correction (after Kumagai and Oba) uses a static permittivity of 8.5 to 8.7 by axis.", "Each charge's spin was chosen at a k-point that splits degenerate levels, and in PBEsol unless another came close there, so a higher one may be the true one. Only its likeliest places were calculated, so a lower one may have been missed. Only the nearest neighbours are listed, so longer bonds may be left out.", "The remaining notes are on the crystal's structure and ground state.", "The gap in r²SCAN+rVV10 is typically 20 to 30% too narrow, by our tests.", "With spin–orbit coupling a gap in r²SCAN+rVV10 is usually too narrow, so it needn't be nearer the real one than the gap without."], "caution": "Some of these results are doubtful; see the notes after them.", "structure": {"cell": {"a": 4.584, "c": 7.483}, "sites": [["Mg", "1a", 0, 0, 0], ["Cd", "1b", "1/3", "2/3", 0.4951], ["Te", "1a", 0, 0, 0.6266], ["Te", "1b", "1/3", "2/3", 0.1175]], "relaxed_in": "r²SCAN+rVV10", "starting_structure": "a calculated one from the Alexandria database"}, "values": {"host_band_gap_eV": 2.22, "stable_charges": [2, 1, 0], "further_charges_may_be_stable": true, "transition_levels": [{"charges": "+2/+1", "above_valence_band_eV": 0.93, "below_conduction_band_eV": 1.29}, {"charges": "+1/0", "above_valence_band_eV": 1.28, "below_conduction_band_eV": 0.94}], "formation_energy_with_fermi_level_at_valence_band_top_eV": {"+2": -0.63, "+1": 0.3, "0": 1.58}, "formation_energy_with_fermi_level_in_mid_gap_eV": 1.41, "growth_for_these_energies": {"favours_the_defect": "most", "chemical_potentials_from_elements_at_0_K_eV": {"Cd": 0.0}, "in_equilibrium_with": ["elemental Cd"]}, "opposite_growth": {"chemical_potentials_from_elements_at_0_K_eV": {"Cd": -0.94}, "in_equilibrium_with": ["solid CdTe from the Materials Project", "solid MgTe from the Materials Project", "solid MgTe₂ from the Materials Project"], "adds_to_formation_energy_eV": 0.95}, "unpaired_electrons": {"+2": 0, "+1": 1, "0": 0}, "capture_of_a_carrier": {"charge_before": 0, "captures": "hole", "zero_phonon_line_eV": 1.28, "relaxation_energy_eV": 0.29, "mean_phonon_energy_meV": 19, "huang_rhys_factor": 14.8, "classical_barrier_to_nonradiative_capture_eV": 0.86, "emission_peak_if_radiative_eV": 1.0, "emission_width_at_300_K_eV": 0.29}}, "ground_state": {"method": "r²SCAN+rVV10", "program": "our DFT code", "energy_above_hull_meV_per_atom": 4, "magnetic_order": "none"}, "notes_on_the_results": {"notes": ["Aligned by the mean electrostatic potential, HSE06's valence-band top lies 0.24 eV below r²SCAN+rVV10's, and its conduction-band bottom 0.14 eV above r²SCAN+rVV10's, whose gap is 1.84 eV with the supercell's settings. These values leave out spin–orbit coupling, which narrows the ground state's gap by 0.25 eV. Unless it is said below, a deep level stays put while those edges move, so its depth changes by that edge's shift.", "At a charge of +2, it has 6 Te at 2.96 to 3.35 Å and 3 Mg at 3.20 Å. At a charge of +1, with one unpaired electron and 44% of the atoms' spin on one Cd, it has 6 Te at 3.05 to 3.44 Å, 3 Mg at 3.09 Å and 3 Cd at 3.66 Å. At a charge of 0, it has 3 Mg at 2.95 to 2.98 Å, 6 Te at 3.11 to 3.59 Å and 3 Cd at 3.52 to 3.57 Å.", "These energies put the crystal 4 meV per atom above its competing phases of other formulas, which is within the functional's error, so it is taken as level with them, which narrows the chemical potentials' range or fixes them.", "At a charge of 0 the defect can capture a hole from the valence-band top, which frees 1.28 eV. The atoms then move, by 5.4 amu^½ Å in mass-weighted distance, and give 0.29 eV to phonons, so the emission peaks at 1.00 eV. Of that relaxation, 0.07 eV is the correction for the cell's size, mostly for the ions' polarisation beyond it. The motion and its forces are only those within the cell. By the forces that set off that motion, the phonons' mean energy is 19 meV, and so the Huang–Rhys factor is 15. That makes the band 0.18 eV wide at half its height in the cold, and 0.29 eV at 300 K. The two states' parabolas cross 0.86 eV up, which is the classical barrier to capture without light. Any error in HSE06's gap passes into these energies. Stiff modes rule the phonons' mean energy, so the Huang–Rhys factor is a lower bound. In our tests in GaN, this method's emission peaks were 0.15 to 0.9 eV too low.", "No run was made at a negative charge, since the search stops where PBEsol shows no level of the defect's own for more electrons, so such a state isn't ruled out.", "With the Fermi level less than 0.32 eV above the valence-band top its energy is below zero, so it would form until it had pushed the Fermi level back.", "Another form of this crystal is 1 meV per atom lower, so this one may be unstable to a distortion that this supercell can't hold."]}, "run_times": {"this_property": ["Our DFT code, r²SCAN single point, 2 runs (4 atoms): 5 s (75 k-points) and 7 s (320 k-points) on 4 vCPUs (AMD EPYC).", "Our DFT code, r²SCAN single point with band energies, 3 runs (4 atoms): from 5 s (75 k-points, bands at 7 k-points) to 9 s (75 k-points, bands at 68 k-points) on 4 vCPUs (AMD EPYC), summing to 22 s.", "Our DFT code, HSE06 single point with band energies (4 atoms, 75 k-points, bands at 1 k-point): 17 s on 16 vCPUs (AMD EPYC).", "Our DFT code, r²SCAN DFPT Γ-point phonons, permittivity and Born charges with their ground state (4 atoms, 144 k-points, further k-points of its own for the field's response): 69 s on 4 vCPUs (AMD EPYC).", "pydefect, finite-size charge corrections, 9 runs: 2 to 3 s each on 4 vCPUs (Intel Xeon), summing to 19 s.", "Its runs, timed or not, include those on the perfect crystal, and any on an element, but not those behind its hull of competing phases."]}}